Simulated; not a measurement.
{"formula": "NaAlSe2", "space_group": "I4/mcm", "property": "band gap under pressure", "method": {"name": "r²SCAN, from cells of slightly less and more volume with the shape and atoms relaxed, at 0 K", "program": "dft", "known_error": "In our tests of r²SCAN on nine mostly stiff crystals without moments, the gap's dE/d ln V was on average 1.0 eV from the measured one and its dE/dP 7 meV per GPa, though a soft crystal's error per GPa can be many times that."}, "notes": ["The remaining notes are on the crystal's structure and ground state.", "A real form can lie above another if it is made at high pressure or temperature. DFT can also misrank two forms, as r²SCAN puts rutile above anatase, and hcp Co above bcc.", "The gap in r²SCAN is typically 20 to 30% too narrow, by our tests."], "caution": "The crystal's structure or ground state is in some doubt; see the notes after the results.", "values": {"gap_slope_with_pressure_meV_per_GPa": 118, "gap_slope_with_log_volume_eV": -3.61, "least_direct_gap_slope_with_log_volume_eV": -4.11, "hydrostatic_bulk_modulus_GPa": 30.5}, "structure": {"cell": {"a": 7.64, "c": 6.339}, "sites": [["Na", "4a", 0, 0, 0.25], ["Al", "4b", 0, 0.5, 0.25], ["Se", "8h", 0.1681, 0.6681, 0]], "relaxed_in": "r²SCAN", "starting_structure": "a calculated one from the Materials Project"}, "ground_state": {"method": "r²SCAN", "program": "dft", "energy_above_hull_meV_per_atom": 24, "band_gap_eV": 2.99, "magnetic_order": "none"}, "notes_on_the_results": {"notes": ["With 2% less and more volume (steps of 0.02 in ln V), and the shape and atoms relaxed, the pressure changes by +0.64 and −0.58 GPa, which is a bulk modulus of 30.5 GPa. Each 1% of volume changes a by 0.41% and c by 0.18%.", "The r²SCAN gap changes by +73 meV when squeezed and by −72 meV when stretched, so dE/d ln V is −3.61 eV and dE/dP is 118.4 meV per GPa.", "The least direct gap changes by +83 meV when squeezed and by −81 meV when stretched, so its dE/d ln V is −4.11 eV and its dE/dP is 134.7 meV per GPa.", "The remaining notes are on the crystal's structure and ground state.", "The crystal lies 24 meV per atom above another structure of this formula, one from our own calculations in space group I-42d."]}, "run_times": {"this_property": ["r²SCAN relaxation in a fixed cell, 5 runs (8 atoms, 6×6×6 k-mesh): from 11 s (1 step) to 21 s (3 steps) on 4 vCPUs, summing to 80 s.", "r²SCAN single point with band energies, 3 runs (8 atoms, 45 k-points, bands at 38 k-points): 7 to 9 s each on 4 vCPUs (AMD EPYC), summing to 23 s.", "Together these used 6.9 vCPU-minutes."]}}